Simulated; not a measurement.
{"material": "amorphous Si₃₄Al₂₃B₂₂Li₂₁ oxide", "family": "silicate glasses and oxynitrides", "design": {"base": "Si", "second": "Al", "second_percent": 23, "third": "Li", "third_percent": 21, "fourth": "B", "fourth_percent": 22, "nitrogen": 0}, "nominal_atomic_percent": {"Al": 9.35, "B": 8.94, "Li": 8.54, "O": 59.35, "Si": 13.82}, "method": "One cell of this glass, which learned potentials quenched from the melt and DFT then relaxed. One cell's values scatter about the glass's. Springs kept the hot anions from pairing. So fast a quench leaves more disorder than a real glass has, and the composition may really crystallise or unmix. VASP then calculated the cells in r²SCAN+rVV10 at one k-point, without spin. A cell counts as relaxed if no force is over 0.15 eV/Å. A learned potential proposes how the ions follow a strain or a field, and directions in which it slides are pinned. That can leave one cell's modulus a fifth too high. The moduli are Voigt's averages, an upper bound. Neighbours are counted within 1.32 times the cation's usual distance to its three nearest anions, and their means are over the cations. The mean bond length averages each kind of bond's median. The formation energy is from the elements' crystals and molecules, whose runs had their own cutoff and k-meshes, with no correction. The electrons' responses are plain r²SCAN's. The spectrum is of independent electrons on a finer mesh, with the empty bands raised by HSE06's shift. Tauc's line is fitted where α is 30,000 to 200,000 per cm, and no gap is given where it ends well below the cells' lowest transitions. The index is at 633 nm, from ε∞ in a finite field, with that spectrum's dispersion.", "check_against_measurements": {"summary": "Against measurements on dense films and bulk glasses of oxides and oxynitrides, this method's mean error, and its root-mean-square error in a change, were: density 1% low and 5% (45 cases); Young's modulus 18% low and 21% (29 cases); index 1% high and 3% (34 cases); dielectric constant κ 3% low and 37% (76 cases); Tauc gap 13% low and 23% (31 cases, and 1 with no value). Over amorphous materials of all sorts, they were 1% high and 2% for 50 bond lengths, and 1% high and 13% for 53 coordination numbers. No formation energy or thermal conductivity was compared.", "properties": {"density": {"bar": "met", "least_change_taken_as_resolved": "12%"}, "Young's modulus": {"bar": "missed, with an error in a change of 21% (23% among films), against a bar of 11% and 64% for predicting no change", "least_change_taken_as_resolved": "26%"}, "refractive index": {"bar": "missed, with an error in a change of 4.1% among films, against a bar of 3.5% and 19% for predicting no change", "least_change_taken_as_resolved": "7%"}, "dielectric constant κ": {"bar": "missed, with an error in a change of 37% (45% among films), against a bar of 15% and 90% for predicting no change", "least_change_taken_as_resolved": "57%"}, "Tauc gap": {"bar": "missed, with an error in a change of 23%, against a bar of 9% and 39% for predicting no change", "least_change_taken_as_resolved": "26%"}, "mean bond length": {"bar": "missed, with an error in a change of 2.7% among films, against a bar of 2% and 22% for predicting no change", "least_change_taken_as_resolved": "4%"}, "mean coordination number": {"bar": "missed, with an error in a change of 13% (15% among films), against a bar of 10% and 69% for predicting no change", "least_change_taken_as_resolved": "17%"}}}, "atoms_in_the_cell": {"Al": 10, "B": 9, "Li": 9, "O": 61, "Si": 14}, "density_g_per_cm3": 2.357, "youngs_modulus_gpa": 67.096, "mean_coordination": 3.833, "mean_bond_length_angstrom": 1.711, "formation_energy_ev_per_atom": -2.87, "bulk_modulus_gpa": 40.385, "shear_modulus_gpa": 27.429, "failures": [], "structure_from_the_learned_potential": {"cubic_cell_side_angstrom": 10.822, "positions_angstrom": {"Al": [[4.733, 9.655, 7.253], [6.081, 2.54, 1.118], [3.062, 3.558, 4.747], [9.516, 2.5, 7.132], [8.649, 6.302, 3.832], [2.222, 5.607, 2.519], [4.287, 8.201, 10.528], [9.429, 9.312, 9.359], [5.297, 3.91, 9.239], [0.793, 6.536, 7.802]], "B": [[5.892, 6.247, 3.109], [2.574, 9.068, 5.545], [7.054, 9.857, 2.735], [10.363, 4.304, 2.341], [4.431, 1.692, 3.127], [0.473, 2.218, 5.279], [9.216, 6.068, 6.401], [5.056, 1.415, 8.549], [0.438, 10.455, 5.565]], "Li": [[7.745, 1.905, 8.919], [2.921, 0.857, 5.416], [2.051, 9.458, 1.152], [8.929, 3.688, 4.44], [1.026, 5.205, 5.111], [10.166, 8.18, 5.185], [2.041, 4.572, 10.046], [8.049, 4.953, 1.317], [5.304, 6.56, 8.537]], "O": [[3.362, 9.987, 6.18], [1.246, 9.353, 5.258], [8.797, 5.493, 10.032], [3.117, 7.87, 5.13], [8.352, 9.407, 7.998], [0.691, 4.82, 2.766], [9.954, 2.494, 5.431], [9.538, 1.928, 10.106], [8.421, 6.219, 7.51], [7.798, 2.861, 1.004], [1.711, 8.022, 7.812], [5.569, 8.425, 6.104], [8.459, 1.135, 7.329], [2.929, 5.07, 0.943], [10.003, 10.149, 5.988], [7.19, 6.191, 2.788], [5.333, 2.614, 2.67], [8.076, 7.688, 5.009], [5.465, 6.57, 4.383], [3.791, 1.739, 9.039], [9.595, 0.807, 1.64], [6.589, 10.782, 1.909], [8.861, 5.306, 5.328], [8.409, 9.557, 2.755], [3.285, 0.058, 0.363], [1.406, 1.6, 10.155], [4.929, 5.923, 2.207], [2.42, 10.429, 8.738], [5.5, 1.213, 0.191], [3.758, 4.631, 8.778], [4.38, 6.228, 6.816], [1.878, 5.38, 7.003], [5.964, 2.432, 8.636], [3.626, 2.022, 4.177], [2.515, 8.315, 10.42], [5.071, 9.213, 0.784], [8.757, 9.556, 0.114], [10.617, 10.56, 9.145], [6.257, 9.167, 3.645], [3.828, 3.69, 6.311], [10.367, 3.303, 1.372], [2.944, 5.121, 4.025], [9.158, 4.708, 2.853], [10.348, 6.693, 0.898], [7.404, 10.186, 5.719], [5.363, 0.261, 7.918], [10.477, 6.628, 6.436], [8.606, 3.672, 8.026], [4.23, 8.578, 8.641], [1.725, 7.313, 2.297], [4.24, 0.452, 2.582], [0.173, 2.127, 7.937], [6.491, 5.105, 8.809], [10.099, 7.265, 3.448], [4.82, 6.558, 10.497], [10.155, 7.729, 9.257], [0.955, 0.878, 5.323], [0.575, 5.628, 9.362], [1.347, 3.196, 5.082], [10.813, 9.211, 1.759], [5.335, 4.038, 0.241]], "Si": [[2.511, 8.833, 8.889], [4.528, 7.169, 5.513], [4.992, 10.807, 1.161], [8.568, 10.45, 6.818], [9.359, 10.015, 1.513], [6.942, 8.788, 5.061], [8.079, 5.074, 8.586], [0.147, 7.59, 2.14], [2.771, 0.769, 9.853], [10.188, 6.396, 10.143], [9.283, 2.207, 0.872], [4.497, 5.392, 0.756], [3.392, 4.919, 7.214], [0.035, 1.305, 9.305]]}}, "structure_relaxed_by_dft": {"cubic_cell_side_angstrom": 10.822, "positions_angstrom": {"Al": [[4.749, 9.649, 7.25], [6.083, 2.548, 1.105], [3.062, 3.558, 4.749], [9.502, 2.514, 7.13], [8.663, 6.299, 3.833], [2.232, 5.605, 2.521], [4.286, 8.202, 10.518], [9.435, 9.313, 9.354], [5.287, 3.911, 9.234], [0.787, 6.546, 7.807]], "B": [[5.905, 6.252, 3.107], [2.575, 9.065, 5.543], [7.058, 9.84, 2.734], [10.373, 4.301, 2.348], [4.429, 1.692, 3.126], [0.473, 2.225, 5.285], [9.205, 6.076, 6.402], [5.064, 1.416, 8.545], [0.437, 10.459, 5.574]], "Li": [[7.745, 1.898, 8.942], [2.938, 0.885, 5.481], [2.076, 9.437, 1.198], [8.875, 3.675, 4.444], [0.993, 5.21, 5.121], [10.173, 8.189, 5.184], [2.041, 4.564, 10.05], [8.05, 4.982, 1.308], [5.278, 6.559, 8.541]], "O": [[3.368, 9.978, 6.188], [1.243, 9.351, 5.264], [8.786, 5.506, 10.033], [3.124, 7.873, 5.11], [8.354, 9.407, 7.999], [0.704, 4.821, 2.765], [9.95, 2.498, 5.43], [9.542, 1.931, 10.104], [8.404, 6.231, 7.509], [7.801, 2.865, 0.993], [1.72, 8.022, 7.801], [5.572, 8.412, 6.101], [8.461, 1.138, 7.335], [2.934, 5.061, 0.946], [9.997, 10.152, 5.986], [7.205, 6.207, 2.787], [5.323, 2.62, 2.65], [8.091, 7.687, 5.014], [5.476, 6.558, 4.386], [3.794, 1.746, 9.04], [9.586, 0.8, 1.635], [6.594, 10.769, 1.908], [8.857, 5.304, 5.33], [8.417, 9.542, 2.754], [3.298, 0.062, 0.357], [1.405, 1.606, 10.154], [4.942, 5.934, 2.199], [2.411, 10.439, 8.735], [5.515, 1.208, 0.186], [3.746, 4.637, 8.784], [4.369, 6.22, 6.811], [1.866, 5.387, 7.004], [5.969, 2.439, 8.632], [3.631, 2.021, 4.186], [2.51, 8.32, 10.415], [5.063, 9.204, 0.792], [8.759, 9.543, 0.108], [10.614, 10.567, 9.135], [6.26, 9.149, 3.646], [3.813, 3.678, 6.32], [10.374, 3.294, 1.382], [2.965, 5.12, 4.022], [9.166, 4.708, 2.859], [10.349, 6.686, 0.898], [7.398, 10.186, 5.715], [5.366, 0.257, 7.918], [10.472, 6.628, 6.441], [8.604, 3.684, 8.031], [4.233, 8.585, 8.642], [1.738, 7.311, 2.286], [4.241, 0.448, 2.58], [0.168, 2.141, 7.928], [6.477, 5.109, 8.807], [10.112, 7.264, 3.449], [4.812, 6.558, 10.492], [10.168, 7.732, 9.252], [0.96, 0.882, 5.339], [0.569, 5.617, 9.361], [1.349, 3.204, 5.085], [10.821, 9.207, 1.751], [5.334, 4.04, 0.235]], "Si": [[2.507, 8.843, 8.883], [4.526, 7.155, 5.504], [4.997, 10.802, 1.16], [8.563, 10.452, 6.816], [9.363, 10.005, 1.507], [6.943, 8.778, 5.066], [8.065, 5.085, 8.585], [0.154, 7.585, 2.134], [2.772, 0.775, 9.852], [10.186, 6.395, 10.141], [9.287, 2.206, 0.871], [4.501, 5.394, 0.754], [3.377, 4.914, 7.216], [0.038, 1.314, 9.297]]}}, "run_times": ["melt and quench on the learned potential PET-MAD-S 1.6 (with VASP's single points, to correct its pressure), 6 runs (99 to 103 atoms): 6,355 to 7,260 s each on 4 vCPUs (AMD EPYC, Intel Xeon).", "r²SCAN+rVV10 relaxation in VASP, 6 runs (99 to 103 atoms): 197 to 333 s each on 16 vCPUs (AMD EPYC).", "r²SCAN response to a field in VASP, 4 runs (99 to 103 atoms): 1,161 to 3,695 s each on 16 vCPUs (AMD EPYC).", "r²SCAN+rVV10 force constants in VASP, 4 runs (99 to 103 atoms): 403 to 644 s each on 16 vCPUs (AMD EPYC, Intel Xeon).", "r²SCAN+rVV10 elastic constants in VASP, 6 runs (99 to 103 atoms): 597 to 985 s each on 16 vCPUs (AMD EPYC, Intel Xeon).", "HSE06 levels in VASP, 4 runs (99 to 103 atoms): 110 to 113 s each on 16 vCPUs (AMD EPYC, Intel Xeon).", "r²SCAN optical spectrum in VASP, 4 runs (99 to 103 atoms): 379 to 592 s each on 16 vCPUs (AMD EPYC, Intel Xeon).", "r²SCAN response to a field in VASP (again, by damped steps, as the Born charges had missed their sum rule) (103 atoms): 1,988 s on 16 vCPUs (AMD EPYC)."]}